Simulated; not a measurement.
{"formula": "Ca3GeO", "space_group": "Pm-3m", "property": "Raman spectrum", "method": {"name": "harmonic modes at Γ, from force constants by perturbation theory in r²SCAN", "program": "The DFT code, with our own scripts for the modes and their symmetries", "known_error": "In our tests on 40 insulators, half of 110 measured Raman lines were met within 1.4%, and nine in ten within 7%."}, "notes": ["The remaining notes are on the crystal's structure and ground state.", "A measured crystal that otherwise matches it is reported with a distortion to a lower symmetry, which the calculated one lacks."], "caution": "Some of these results are doubtful; see the notes after them.", "values": {"lines_allowed_by_symmetry": 0, "strongest_line_cm-1": null, "strongest_line_percent_of_area": null, "strongest_line_efficiency_1e-9_per_cm_per_sr": 0, "total_efficiency_1e-9_per_cm_per_sr": 0, "lines": [], "optical_modes_by_where_symmetry_allows_them": {"infrared": "3T1u", "neither Raman nor infrared": "T2u"}}, "structure": {"cell": {"a": 4.704}, "sites": [["Ca", "3c", 0, 0.5, 0.5], ["Ge", "1a", 0, 0, 0], ["O", "1b", 0.5, 0.5, 0.5]], "relaxed_in": "r²SCAN", "starting_structure": "a calculated one from the Materials Project"}, "ground_state": {"method": "r²SCAN", "program": "dft", "energy_above_hull_meV_per_atom": 0, "magnetic_order": "none"}, "notes_on_the_results": {"notes": ["There is no first-order Raman line. Weaker scattering by pairs of phonons isn't calculated.", "Its harmonic spectrum, by frozen waves, has a mode of 43i cm⁻¹ at R, so the crystal may distort at 0 K, and all of this is for the undistorted structure.", "The remaining notes are on the crystal's structure and ground state.", "In r²SCAN, a gap as narrow as this crystal's is often half the real one, or less."]}, "run_times": {"this_property": ["r²SCAN DFPT Γ-point phonons with their ground state (5 atoms, 500 k-points): 56 s on 16 vCPUs (AMD EPYC)."]}}